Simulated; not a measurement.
{"formula": "LaCoIn5", "space_group": "P4/mmm", "property": "Raman spectrum", "method": {"name": "harmonic modes at Γ, from force constants by displacements in r²SCAN", "program": "The DFT code, with our own scripts for the modes and their symmetries", "known_error": "In our tests on 8 metals, half of 23 measured Raman lines were met within 2.1%, but three were 13 to 15% off."}, "notes": ["The lines' areas aren't calculated.", "Scattering by magnons is left out.", "The k-points can move a metal's low modes far: in our tests a denser mesh raised one by half in one metal, and made a large imaginary one real in another.", "The remaining notes are on the crystal's structure and ground state.", "r²SCAN puts the magnetic metals Cr, Fe and Co too low in energy beside many of their compounds, so one that has been made can seem unstable, most of all where that element is among its competing phases."], "caution": "Some of these results are doubtful; see the notes after them.", "values": {"lines_allowed_by_symmetry": 4, "strongest_line_cm-1": null, "strongest_line_percent_of_area": null, "strongest_line_efficiency_1e-9_per_cm_per_sr": null, "total_efficiency_1e-9_per_cm_per_sr": null, "lines": [{"frequency_cm-1": 62, "symmetry": "Eg", "kinetic_energy_and_motion": "In 100%"}, {"frequency_cm-1": 117, "symmetry": "Eg", "kinetic_energy_and_motion": "In 100%"}, {"frequency_cm-1": 153, "symmetry": "B1g", "kinetic_energy_and_motion": "In 100%"}, {"frequency_cm-1": 161, "symmetry": "A1g", "kinetic_energy_and_motion": "In 100%"}], "optical_modes_by_where_symmetry_allows_them": {"Raman": "A1g + B1g + 2Eg", "infrared": "3A2u + 4Eu", "neither Raman nor infrared": "B2u"}}, "structure": {"cell": {"a": 4.644, "c": 7.643}, "sites": [["La", "1a", 0, 0, 0], ["Co", "1b", 0, 0, 0.5], ["In", "1c", 0.5, 0.5, 0], ["In", "4i", 0, 0.5, 0.3124]], "relaxed_in": "r²SCAN", "starting_structure": "a calculated one from the Materials Project"}, "ground_state": {"method": "r²SCAN", "program": "dft", "energy_above_hull_meV_per_atom": 16, "magnetic_order": "antiferromagnetic"}, "notes_on_the_results": {"notes": ["In r²SCAN the crystal has no gap, so any laser would be in resonance.", "A separate calculation of its harmonic spectrum, by frozen waves, found no imaginary mode at its own wavevectors.", "The remaining notes are on the crystal's structure and ground state.", "Only some starts reach its moments, and DFT often gives such a metal moments that the real one lacks, so this one's may not be real."]}, "run_times": {"this_property": ["r²SCAN finite-difference Γ-point phonons with their ground state (14 atoms, 256 k-points, spin-polarised): 15 min on 16 vCPUs (AMD EPYC)."]}}